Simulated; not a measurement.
{"material": "amorphous SiO₂/largely crystalline HfO₂ with an oxide layer of 75% W and 25% Rb", "family": "dipole layers between amorphous silica and largely crystalline hafnia", "design": {"dopant": "W", "codopant": "Rb", "share": 25}, "added_cations_1e14_per_cm2": {"Rb": 1.81, "W": 5.44}, "method": "Learned potentials made this structure. NEP89 quenched the two films, and PET-MAD relaxed them, and then, with every mass set to 25 u, melted the middle of the stack at 5000 K, held it at 3200 K for 4.5 ps, cooled it to 1400 K in 9 ps and then to 100 K, and relaxed it. r²SCAN at 500 eV (PAW, Γ point, dipole correction) then relaxed it for up to 12 steps, towards 0.12 eV/Å. Atoms tagged 0 stayed where the potentials put them, and those tagged 2 moved as one body. The undoped stacks' and crystalline oxides' values were calculated beforehand in the DFT code, with the same PAW files. A threshold shift is the vacuum step of a blank, which is the same stack with a layer of HfO₂, less this stack's.", "check_against_measurements": "This method missed its check: for six elements, differences between mean shifts were 0.32 V off, where 0.25 was allowed and predicting no change gives 0.44. That supports a large change's direction, and not its size. The other quantities are unchecked. No measured shift was compared for Rb. No measured shift was compared for W.", "limits": "There is no silicon channel, gate metal or fixed charge, and the layer was put at the interface by hand. The potentials have no explicit long-range electrostatics. PET-MAD's energies favour large dipoles more than r²SCAN's do, so it probably exaggerates differences between layers. The slab's free faces can set its gap. The melt's height is fixed by an assumed volume for each oxide, which the added thickness mostly repeats.", "note": "This is one small glass. Its step scatters from glass to glass by 0.6 to 1.2 V, depending on the layer, so only the mean of many is a prediction. A state's shares are as the DFT code divides it among the atoms, and another division would give other shares.", "zero_of_the_shifts": "The blank only adds HfO₂ to HfO₂, which should shift nothing, yet its vacuum step lies 0.26 ± 0.05 V from that of the stack with no layer, for an unknown cause. So the zero of these shifts is unsure by about that much, and those from the blank were mostly more negative than the measured ones.", "threshold_shift_of_all_cells_V": {"mean": -0.943, "standard_error": 0.091, "cells": 125, "mean_from_the_stack_with_no_layer": -0.665}, "r2SCAN": {"vacuum_step_hafnia_less_silica_eV": -0.466, "slab_gap_eV": 2.424, "highest_filled_state_shares": {"O": 0.95, "Si": 0.0, "Hf": 0.05, "W": 0.0, "Rb": 0.0}, "lowest_empty_state_shares": {"O": 0.36, "Si": 0.0, "Hf": 0.06, "W": 0.57, "Rb": 0.0}, "threshold_shift_V": -1.325, "largest_force_left_eV_per_angstrom": 0.082, "dopants": {"Rb": {"effective_coordination_number": 5.01, "oxygen_bond_angstrom": 3.115, "share_of_its_oxygens_on_Si": 0.42, "share_of_its_oxygens_on_Hf": 0.33}, "W": {"effective_coordination_number": 4.49, "oxygen_bond_angstrom": 1.835, "share_of_its_oxygens_on_Si": 0.0, "share_of_its_oxygens_on_Hf": 0.74}}, "Si_O_Si_bridges": 47, "oxygens_on_one_Si": 2, "O_O_bonds": 0}, "structure_from_the_learned_potentials": {"cell_angstrom": [10.5, 10.5, 31.0], "elements": "O O Si O Si O Si O O O O Si O Si O O Si O O O O O O Si O O O O Si O O O Si Si Si O O Si O O Si O Si O O Si Si O O Si O Si Si O Si Si O O O O O O O O O O O Si O O Si Si Hf O O Hf O Hf Hf O O O O O O Hf O Hf O O O O O Hf Hf O Hf Hf O O Hf Hf O O Hf Hf Hf O O Hf O Hf O O O O O O Hf Hf O O O Hf O Hf O O O O O O O O O O O O Hf O O O Hf Hf O O O O O O W W O O O O O Rb O O O O O W O W O W O Rb W", "tags": "111000110001001010101111110011110111101001001100010100001011100110110101222222112212222211212222122111211211212111222212121211211121111121121121111111111111111111111111111", "positions_angstrom": [[7.144, 2.783, 10.891], [3.285, 5.631, 10.151], [0.483, 6.163, 11.103], [10.055, 2.446, 9.285], [4.059, 4.326, 6.335], [10.076, 6.903, 8.127], [3.212, 6.398, 11.57], [7.719, 0.601, 12.345], [9.13, 8.247, 6.248], [6.52, 6.773, 8.09], [8.006, 0.011, 6.18], [4.392, 8.912, 10.799], [5.602, 4.932, 6.269], [1.937, 6.441, 6.027], [1.014, 7.338, 10.094], [5.473, 0.71, 6.918], [6.112, 5.726, 12.287], [7.048, 4.171, 8.322], [7.07, 7.043, 12.508], [9.766, 10.467, 8.033], [9.221, 0.257, 10.411], [5.574, 8.01, 10.216], [3.744, 9.663, 9.524], [3.088, 0.628, 9.65], [4.898, 3.597, 9.748], [9.622, 6.511, 11.883], [3.003, 5.303, 5.489], [2.064, 6.485, 7.653], [9.116, 10.42, 11.965], [7.769, 2.652, 13.714], [2.156, 3.31, 9.621], [4.51, 6.034, 12.417], [3.913, 1.186, 6.762], [8.37, 7.533, 11.688], [6.472, 3.931, 9.886], [6.149, 4.686, 18.815], [1.726, 6.025, 12.172], [9.46, 9.825, 6.543], [6.555, 5.304, 10.75], [7.665, 1.368, 8.375], [1.809, 9.397, 6.285], [8.095, 7.79, 10.101], [6.841, 5.403, 7.267], [6.835, 9.361, 8.294], [8.967, 8.877, 12.361], [0.64, 3.262, 10.186], [6.793, 7.977, 9.149], [0.389, 10.054, 5.759], [3.007, 0.001, 6.052], [4.271, 0.984, 12.158], [3.948, 2.685, 6.043], [3.471, 4.236, 9.367], [1.074, 7.456, 8.488], [0.328, 6.162, 5.722], [9.141, 1.09, 9.049], [9.542, 6.713, 6.6], [4.866, 10.002, 11.896], [3.537, 4.511, 7.816], [5.437, 1.887, 12.843], [3.983, 1.517, 10.665], [0.152, 4.784, 10.333], [3.166, 1.264, 8.207], [1.465, 8.93, 7.848], [0.784, 2.604, 11.689], [3.236, 8.006, 11.45], [2.218, 7.992, 5.523], [0.084, 0.329, 12.642], [7.064, 2.082, 12.398], [8.254, 5.712, 6.487], [1.647, 0.493, 10.42], [6.946, 0.243, 7.424], [1.342, 1.084, 11.918], [9.841, 8.88, 25.073], [2.837, 2.382, 23.505], [8.086, 4.786, 25.5], [8.09, 0.972, 23.985], [9.835, 2.385, 23.502], [4.588, 0.972, 23.988], [5.104, 0.917, 17.62], [8.659, 5.054, 19.48], [2.838, 7.63, 23.488], [1.089, 10.024, 25.505], [8.129, 6.033, 21.881], [8.092, 10.029, 25.506], [9.839, 5.103, 23.685], [6.34, 8.881, 25.077], [6.338, 10.357, 23.696], [1.091, 6.218, 23.968], [5.471, 9.082, 18.749], [8.098, 0.954, 21.875], [4.586, 10.028, 25.511], [3.672, 8.906, 21.066], [9.844, 7.631, 23.485], [2.84, 3.636, 25.086], [6.338, 3.639, 25.081], [8.087, 2.343, 25.457], [2.202, 3.432, 21.66], [9.837, 3.637, 25.084], [9.84, 10.357, 23.69], [8.036, 6.778, 17.448], [2.846, 0.372, 20.85], [6.232, 3.311, 14.933], [4.59, 2.341, 25.461], [4.959, 6.6, 21.682], [6.76, 5.016, 20.687], [1.089, 0.971, 23.984], [9.612, 2.145, 21.341], [5.734, 1.815, 19.391], [1.089, 7.582, 25.444], [9.853, 5.736, 21.037], [1.089, 4.78, 25.502], [4.357, 3.64, 19.158], [1.16, 1.451, 21.839], [4.251, 7.146, 19.386], [6.339, 5.104, 23.68], [8.092, 7.588, 25.439], [6.334, 2.383, 23.501], [2.841, 5.101, 23.688], [2.933, 6.836, 21.033], [8.09, 6.221, 23.966], [9.854, 4.853, 16.995], [4.59, 4.785, 25.502], [1.148, 6.262, 21.857], [2.839, 8.879, 25.076], [7.898, 3.317, 21.12], [7.364, 8.558, 18.112], [1.085, 2.338, 25.458], [3.408, 4.971, 17.743], [0.284, 3.867, 21.137], [3.366, 7.482, 16.552], [6.341, 7.634, 23.487], [9.216, 9.425, 18.508], [3.303, 0.042, 18.97], [1.871, 7.537, 19.416], [5.928, 1.672, 15.983], [6.259, 9.712, 21.097], [4.592, 7.587, 25.439], [2.947, 2.366, 20.234], [6.278, 1.828, 21.302], [2.839, 10.355, 23.692], [1.254, 9.085, 17.649], [5.322, 3.686, 21.156], [4.589, 6.22, 23.967], [3.33, 8.619, 18.292], [7.247, 4.474, 16.156], [4.556, 8.738, 14.051], [6.325, 4.603, 13.345], [9.811, 1.377, 19.487], [4.487, 1.006, 21.898], [4.207, 9.745, 16.622], [4.964, 8.28, 15.636], [5.509, 8.228, 20.605], [5.174, 6.415, 15.47], [3.041, 4.869, 20.528], [9.865, 1.029, 16.566], [9.919, 7.34, 19.858], [3.941, 2.45, 17.667], [1.264, 8.363, 14.608], [0.955, 9.808, 20.456], [6.667, 8.649, 16.177], [7.274, 0.22, 17.831], [2.732, 0.991, 12.819], [6.961, 7.339, 19.856], [8.839, 1.201, 17.942], [2.029, 5.549, 15.249], [3.575, 5.43, 16.037], [4.29, 3.975, 15.257], [8.259, 4.975, 17.611], [8.249, 2.857, 17.869], [10.419, 3.388, 14.662], [0.35, 8.758, 19.179]]}, "structure_after_r2SCAN": {"cell_angstrom": [10.5, 10.5, 31.0], "elements": "O O Si O Si O Si O O O O Si O Si O O Si O O O O O O Si O O O O Si O O O Si Si Si O O Si O O Si O Si O O Si Si O O Si O Si Si O Si Si O O O O O O O O O O O Si O O Si Si Hf O O Hf O Hf Hf O O O O O O Hf O Hf O O O O O Hf Hf O Hf Hf O O Hf Hf O O Hf Hf Hf O O Hf O Hf O O O O O O Hf Hf O O O Hf O Hf O O O O O O O O O O O O Hf O O O Hf Hf O O O O O O W W O O O O O Rb O O O O O W O W O W O Rb W", "tags": "111000110001001010101111110011110111101001001100010100001011100110110101222222112212222211212222122111211211212111222212121211211121111121121121111111111111111111111111111", "positions_angstrom": [[7.155, 2.858, 10.97], [3.285, 5.642, 10.138], [0.466, 6.168, 11.105], [10.055, 2.446, 9.285], [4.059, 4.326, 6.335], [10.076, 6.903, 8.127], [3.19, 6.394, 11.565], [7.832, 0.761, 12.485], [9.13, 8.247, 6.248], [6.52, 6.773, 8.09], [8.006, 0.011, 6.18], [4.378, 8.887, 10.76], [5.602, 4.932, 6.269], [1.937, 6.441, 6.027], [1.011, 7.334, 10.092], [5.473, 0.71, 6.918], [6.109, 5.825, 12.267], [7.048, 4.171, 8.322], [7.038, 7.16, 12.454], [9.766, 10.467, 8.033], [9.174, 0.284, 10.426], [5.547, 7.973, 10.177], [3.723, 9.64, 9.493], [3.1, 0.618, 9.649], [4.902, 3.6, 9.762], [9.606, 6.558, 11.868], [3.003, 5.303, 5.489], [2.064, 6.485, 7.653], [9.133, 10.494, 11.994], [7.731, 2.826, 13.835], [2.153, 3.323, 9.615], [4.495, 6.039, 12.406], [3.913, 1.186, 6.762], [8.372, 7.602, 11.67], [6.477, 3.952, 9.914], [6.466, 5.321, 19.013], [1.712, 5.99, 12.163], [9.46, 9.825, 6.543], [6.537, 5.348, 10.744], [7.665, 1.368, 8.375], [1.809, 9.397, 6.285], [8.108, 7.828, 10.079], [6.841, 5.403, 7.267], [6.835, 9.361, 8.294], [8.934, 8.948, 12.351], [0.64, 3.267, 10.19], [6.793, 7.977, 9.149], [0.389, 10.054, 5.759], [3.007, 0.001, 6.052], [4.323, 0.941, 12.166], [3.948, 2.685, 6.043], [3.477, 4.239, 9.371], [1.074, 7.456, 8.488], [0.328, 6.162, 5.722], [9.141, 1.09, 9.049], [9.542, 6.713, 6.6], [4.897, 9.954, 11.848], [3.537, 4.511, 7.816], [5.449, 1.892, 12.822], [4.016, 1.475, 10.663], [0.128, 4.784, 10.344], [3.166, 1.264, 8.207], [1.465, 8.93, 7.848], [0.813, 2.613, 11.69], [3.224, 8.002, 11.448], [2.218, 7.992, 5.523], [0.13, 0.328, 12.636], [7.065, 2.193, 12.52], [8.254, 5.712, 6.487], [1.653, 0.51, 10.406], [6.946, 0.243, 7.424], [1.377, 1.093, 11.912], [10.112, 9.586, 25.328], [3.108, 3.088, 23.76], [8.357, 5.492, 25.755], [8.361, 1.678, 24.24], [10.107, 3.09, 23.757], [4.859, 1.678, 24.243], [5.312, 1.559, 17.948], [8.933, 5.727, 19.687], [3.109, 8.336, 23.743], [1.36, 10.73, 25.76], [8.408, 6.7, 22.124], [8.363, 10.734, 25.761], [10.111, 5.809, 23.941], [6.611, 9.587, 25.332], [6.609, 11.063, 23.951], [1.362, 6.924, 24.223], [5.727, 9.754, 19.045], [8.367, 1.648, 22.133], [4.857, 10.734, 25.766], [3.973, 9.59, 21.335], [10.115, 8.336, 23.741], [3.111, 4.342, 25.341], [6.61, 4.345, 25.336], [8.358, 3.048, 25.712], [2.462, 4.125, 21.911], [10.109, 4.343, 25.339], [10.112, 11.063, 23.945], [8.145, 7.376, 17.66], [3.118, 1.065, 21.123], [6.45, 3.782, 15.153], [4.862, 3.046, 25.717], [5.204, 7.289, 21.983], [7.072, 5.694, 20.906], [1.36, 1.677, 24.239], [9.891, 2.802, 21.586], [6.004, 2.498, 19.655], [1.36, 8.288, 25.699], [10.121, 6.383, 21.275], [1.361, 5.486, 25.757], [4.62, 4.339, 19.385], [1.439, 2.14, 22.091], [4.525, 7.788, 19.677], [6.61, 5.81, 23.935], [8.363, 8.294, 25.694], [6.606, 3.089, 23.756], [3.112, 5.807, 23.943], [3.192, 7.495, 21.312], [8.361, 6.927, 24.221], [10.008, 5.475, 17.202], [4.862, 5.491, 25.757], [1.41, 6.914, 22.109], [3.11, 9.585, 25.331], [8.19, 3.998, 21.362], [7.599, 9.176, 18.389], [1.356, 3.043, 25.714], [3.802, 5.691, 17.911], [0.553, 4.524, 21.353], [3.684, 8.145, 16.803], [6.612, 8.34, 23.742], [9.466, 10.04, 18.705], [3.571, 0.691, 19.251], [2.138, 8.233, 19.72], [6.096, 2.212, 16.247], [6.562, 10.373, 21.367], [4.864, 8.293, 25.694], [3.245, 3.051, 20.515], [6.555, 2.542, 21.566], [3.11, 11.061, 23.947], [1.53, 9.723, 17.917], [5.611, 4.403, 21.38], [4.861, 6.926, 24.222], [3.611, 9.246, 18.566], [7.475, 5.006, 16.316], [4.844, 9.841, 14.334], [6.399, 4.8, 13.401], [10.036, 1.994, 19.733], [4.772, 1.693, 22.151], [4.416, 10.4, 16.922], [5.178, 9.053, 15.809], [5.77, 8.901, 20.911], [5.23, 7.224, 15.305], [3.301, 5.55, 20.756], [10.044, 1.668, 16.788], [10.19, 8.006, 20.121], [4.174, 3.116, 17.94], [1.281, 9.076, 15.134], [1.204, 10.49, 20.719], [6.857, 9.279, 16.449], [7.496, 0.835, 18.108], [2.763, 0.972, 12.802], [7.204, 7.981, 20.124], [9.051, 1.827, 18.194], [2.264, 6.181, 15.495], [3.859, 6.12, 16.181], [4.576, 4.638, 15.464], [8.413, 5.579, 17.832], [8.454, 3.483, 18.144], [10.601, 3.984, 14.878], [0.609, 9.429, 19.445]]}, "run_times": ["melt and quench of 2 cells with the learned potential PET-MAD, 64 runs (171 atoms): 2,789 to 5,677 s each on 4 vCPUs (AMD EPYC, Intel Xeon).", "r²SCAN relaxation, 128 runs (171 atoms): 146 to 1,477 s each on 16 vCPUs (AMD EPYC, Intel Xeon).", "HSE06 single point, 4 runs (171 atoms): 483 to 1,180 s each on 16 vCPUs (AMD EPYC, Intel Xeon)."]}